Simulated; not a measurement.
{"formula": "Y2Ni2Sn", "space_group": "Immm", "property": "plasma frequency and Fermi velocity", "method": {"name": "r²SCAN", "program": "The DFT code and BoltzTraP2 26.3.1", "known_error": "In our tests on 28 metals, its plasma frequencies missed the measured ones by 13% in the median and were mostly too high, most of all in the magnets Fe and FeSn, at 1.7 and 2.6 times the measured."}, "notes": ["BoltzTraP2 interpolated the bands from 2293 irreducible k-points. The sums over the Fermi surface are at 300 K, without spin–orbit coupling. The plasma frequency is Drude's, unscreened. All electrons are taken to have one mean free path λ, which isn't calculated. Correlations that make electrons heavier are left out."], "structure": {"cell": {"a": 4.267, "b": 5.593, "c": 8.313}, "sites": [["Y", "4i", 0, 0, 0.2972], ["Ni", "4g", 0, 0.2881, 0], ["Sn", "2b", 0, 0.5, 0.5]], "relaxed_in": "r²SCAN", "starting_structure": "a calculated one from the Materials Project"}, "values": {"plasma_frequency_eV": 3.61, "rms_fermi_velocity_1e5_m_per_s": 3.88, "resistivity_times_mean_free_path_1e-16_ohm_m2": 15.9, "lowest_plasma_frequency_eV": 2.91, "highest_plasma_frequency_eV": 4.04, "resistivity_times_mean_free_path_along_best_axis_1e-16_ohm_m2": 13.8, "resistivity_times_mean_free_path_along_worst_axis_1e-16_ohm_m2": 22.2}, "ground_state": {"method": "r²SCAN", "program": "dft", "energy_above_hull_meV_per_atom": 19, "magnetic_order": "none"}, "notes_on_the_results": {"notes": ["The plasma frequency is 4.04 eV along a, 3.78 along c and 2.91 along b, with a root mean square of 3.61.", "The resistivity times λ is 13.8 × 10⁻¹⁶ Ω m² along a, 14.2 along c and 22.2 along b, with a harmonic mean of 15.9."]}, "run_times": {"this_property": ["r²SCAN single point with band energies, 5 runs (5 atoms, 576 k-points): from 10 s (bands at 132 k-points) to 17 s (bands at 320 k-points) on 4 vCPUs (AMD EPYC), summing to 71 s.", "r²SCAN single point with band energies, 3 runs (5 atoms, 576 k-points): from 15 s (bands at 887 k-points) to 27 s (bands at 1,147 k-points) on 16 vCPUs (Intel Xeon), summing to 68 s.", "BoltzTraP2, band interpolation and Boltzmann transport, 4 runs (5 atoms, 5 bands): from 5 s (132 irreducible k-points) to 32 s (2,293 irreducible k-points) on 4 vCPUs (AMD EPYC), summing to 49 s.", "Together these used 26 vCPU-minutes."]}}